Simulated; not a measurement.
{"property": "adsorption energy", "adsorbate": "B2H6", "adsorbate_name": "diborane", "adsorbate_formula": "H6B2", "surface": "TiN(111), with a full layer of O in the places of the next N", "series": ["Adsorption of B2H6 on TiN(111), changing how the surface is ended"], "definition": "The energy of the slab with one adsorbate, less those of the relaxed clean slab and the free adsorbate, so that a negative one means binding. It has no zero-point, thermal or spin–orbit term.", "method": "Plane-wave PAW DFT, with a dipole correction and Gaussian smearing of 0.2 eV, extrapolated to none. r²SCAN+rVV10 relaxed the slabs at a cutoff of 570 eV with a shifted 2×2 mesh, and their energies are single points with a shifted 3×3 mesh. rev-vdW-DF2 and vdW-DF2 each relaxed the lowest structure and its references again, with no search of its own (so a looser form may be lower in it) and with the slab scaled to its own lattice, at 510 eV (570 for vdW-DF2). The free adsorbate is in a box, at Γ with 0.01 eV of smearing. The DFT code's cutoffs are the middle of a smooth edge, and its single points have its search for lower electronic states. The slab's runs have no spin.", "slab": "The slab was cut from the bulk crystal, with 7 atomic layers, of which 4 are Ti. The lowest 3 are held at the bulk's places. A held layer of O covers its back. Its cell has 48 Ti, 36 N and 24 O, and one adsorbate on one side, which is 1.08 per nm².", "search": "The learned potential PET-MAD with D3 and another learned potential proposed poses from 240 starts and 48 further moves. DFT took a few steps in 10 trials, and went on to relax 4. The search was for the whole molecule, and didn't look for its reactions, whose products may lie much lower. Starts were put in contact, so a barrier may lie between the gas and a structure here.", "known_errors": "This sort of face wasn't checked against measurements. On others r²SCAN+rVV10 mostly bound small adsorbates too strongly, with mean errors of 23% for atoms, radicals and CO on bare metals, 31% for other molecules there and 41% on bare conducting compounds. Against the RPA on its own structures, on Cu, Ru, Mo and TiN, r²SCAN+rVV10 bound molecules more strongly by 0.42 eV on average (44%, in 38 cases), and atoms and radicals by 0.45 eV (12%, in 17). rev-vdW-DF2 did so by 21% and 13%. In 70 random cases, two searches that were at least as thorough as this one differed by over 0.05 eV in five (by up to 1.2 eV, or about 50%), and in a sixth only one of them found a minimum with the molecule whole. So a lower structure is missed in a few per cent or more. In 25 cases, 1.3 to 2 times the area moved the energy by 0.02 eV on average (1%), and 0.19 at most. On ten metallic faces two more held layers moved CO's and O's energies by 0.06 eV on average (2%), and by 0.13 at most.", "notes": ["The full, ordered layer is an idealised ending."], "adsorption_energy_eV": {"r²SCAN+rVV10": -0.25, "rev-vdW-DF2": -0.22, "vdW-DF2": -0.24}, "agreement": "The 3 functionals agree on the sign. They span 0.03 eV, or 12% of r²SCAN+rVV10's value.", "in_r²SCAN+rVV10": {"geometry": {"about": "A bond here is a distance within 0.4 Å of the sum of two covalent radii, or 0.3 Å with H.", "binding": "No atom of it is within bonding distance of the surface, and it has no ordinary hydrogen bond.", "pair_that_comes_nearest_to_a_bond_ang": {"adsorbate H to surface Ti": 3.34}, "height_of_its_lowest_B_over_the_outermost_O_ang": 3.0, "its_most_changed_bonds_free_and_adsorbed_ang": {"B–H": [[1.313, 1.316], [1.313, 1.316], [1.188, 1.19], [1.313, 1.311]]}, "largest_move_in_the_slab_but_for_H_ang": {"Ti": 0.02}, "shortest_distance_to_its_periodic_images_ang": 6.92}, "parts_of_the_energy_eV": {"straining_the_slab": 0.0, "straining_the_adsorbate": 0.0, "joining_the_two_in_those_shapes": -0.25}, "rVV10's_term_within_the_whole_eV": -0.19, "bader_charges_e": {"net_on_the_adsorbate's_atoms": 0.01}, "dipole_of_the_free_adsorbate_debye": 0.0, "work_function_clean_and_covered_eV": [5.64, 5.64], "d_band_centre_of_the_clean_site_from_the_fermi_level_eV": {"Ti": 0.69}, "structure": {"about": "In Å, from the slab's nearest atom, with z along the outward normal.", "cell_ang": [[10.347, 0.0, 0.0], [-5.174, 8.961, 0.0], [0.0, 0.0, 30.0]], "adsorbate": ["B 0.97 0.45 3.00", "H -0.01 -0.08 3.41", "H 1.91 0.34 3.91", "H 0.95 1.57 2.59", "B 2.49 -0.42 3.00", "H 3.46 0.12 2.59", "H 1.53 -0.33 2.11", "H 2.52 -1.54 3.41"], "nearest_atoms_of_the_slab": ["O 0.00 0.00 0.00", "O 2.58 -1.49 0.00", "O 2.58 1.50 0.00", "O 0.00 2.99 0.00", "O 5.17 0.00 0.00", "Ti 0.86 -1.49 -0.95", "Ti 0.87 1.51 -0.92", "Ti 3.45 0.01 -0.92", "O 0.00 -2.99 0.00", "O 2.58 4.48 0.00"]}}, "as_the_other_functionals_relaxed_it": {"rev-vdW-DF2": {"lattice_longer_by_percent": 0.1, "distance_from_its_H_to_Ti_ang": 3.37}, "vdW-DF2": {"lattice_longer_by_percent": 2.5, "distance_from_its_H_to_Ti_ang": 3.47}}, "orbital_levels_from_the_vacuum_eV": {"about": "An empty level within 1.2 eV of the vacuum is left out.", "r²SCAN+rVV10": {"free_adsorbate": {"highest_filled": -8.14, "lowest_empty": -1.6}}}, "runs_below": "They are those on the slab with its adsorbate, and any that ran out of memory. The references' had like inputs, and are left out with their warnings. The first steps were stopped after six on purpose, which the DFT code can call a failure.", "run_times": ["relaxations with a learned potential, and not DFT (116 atoms): 27 s on one shared H100.", "search for poses with the learned potential PET-MAD-S 1.6.0 and D3 (116 atoms): 1,254 s on 16 vCPUs (AMD EPYC).", "r²SCAN+rVV10 first steps from several poses in the DFT code, 3 runs (116 atoms): 460 to 1,654 s each on 8 vCPUs (AMD EPYC, Intel Xeon).", "r²SCAN+rVV10 relaxation, 4 runs (116 atoms): 76 to 260 s each on 8 vCPUs (AMD EPYC).", "run in the DFT code that needed more memory, 2 runs: 558 to 1,168 s each on 8 vCPUs (AMD EPYC, Intel Xeon).", "r²SCAN+rVV10 single point (116 atoms): 277 s on 16 vCPUs (AMD EPYC).", "r²SCAN+rVV10 single point, 2 runs (116 atoms): 815 to 887 s each on 8 vCPUs (AMD EPYC, Intel Xeon).", "rev-vdW-DF2 relaxation (116 atoms): 1,062 s on 8 vCPUs (Intel Xeon).", "rev-vdW-DF2 single point (116 atoms): 173 s on 8 vCPUs (AMD EPYC).", "vdW-DF2 relaxation (116 atoms): 250 s on 8 vCPUs (AMD EPYC).", "vdW-DF2 single point (116 atoms): 253 s on 8 vCPUs (Intel Xeon)."]}